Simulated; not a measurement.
{"formula": "Ca5VO6", "space_group": "C2/m", "property": "electric field gradients and quadrupole couplings", "method": {"name": "r²SCAN+U (U = 1 eV on V)", "program": "dft", "known_error": "In our tests on 74 crystals, none a known magnet or with a U, 83 quadrupole couplings lay typically 10% from the measured ones, but small ones can be far off, and in four salts with nearly degenerate d orbitals Fe's Mössbauer splittings were mostly 1.6 to 3 times too large."}, "notes": ["The gradients are for atoms at rest. Vzz is the tensor's principal value of largest size. A coupling is the size of eQVzz/h, for the isotope's tabulated quadrupole moment Q (Stone, IAEA, INDC(NDS)-0833, 2021). A site's number counts its element's sites in the structure's order.", "The gradients are those of the magnetic state, whose order, uneven filling of the orbitals or slight distortion can give a site a gradient or an asymmetry that the structure's symmetry forbids. Where it makes a site's atoms differ, the largest is given. An NQR line leaves out the hyperfine field of that order, which would split it.", "The remaining notes are on the crystal's structure and ground state.", "In our tests on oxides, the gap in r²SCAN with a U missed measured ones by 0.5 eV on average, and was about as often too wide as too narrow.", "r²SCAN+U can choose the wrong magnetic order, or give one to a crystal that really has none."], "caution": "The crystal's structure or ground state is in some doubt; see the notes after the results.", "values": {"sites": {"Ca1": {"Vzz_1e21_V_per_m2": 2.45, "asymmetry": 0.76, "isotope": "43Ca", "quadrupole_coupling_size_MHz": 2.41, "highest_NQR_line_MHz": 0.486}, "Ca2": {"Vzz_1e21_V_per_m2": -1.44, "asymmetry": 0.17, "isotope": "43Ca", "quadrupole_coupling_size_MHz": 1.42, "highest_NQR_line_MHz": 0.304}, "Ca3": {"Vzz_1e21_V_per_m2": 0.9, "asymmetry": 0.09, "isotope": "43Ca", "quadrupole_coupling_size_MHz": 0.89, "highest_NQR_line_MHz": 0.191}, "V": {"Vzz_1e21_V_per_m2": -0.21, "asymmetry": 0.37, "Vzz_axis": "towards a neighbouring O", "isotope": "51V", "quadrupole_coupling_size_MHz": 0.268, "highest_NQR_line_MHz": 0.057}, "O1": {"Vzz_1e21_V_per_m2": 3.16, "asymmetry": 0.16, "isotope": "17O", "quadrupole_coupling_size_MHz": 1.96, "highest_NQR_line_MHz": 0.584}, "O2": {"Vzz_1e21_V_per_m2": 3.18, "asymmetry": 0.07, "isotope": "17O", "quadrupole_coupling_size_MHz": 1.97, "highest_NQR_line_MHz": 0.59}}}, "structure": {"cell": {"a": 5.77, "b": 9.994, "c": 5.762, "beta": 109.48}, "sites": [["Ca", "2a", 0, 0, 0], ["Ca", "4g", 0, 0.3354, 0], ["Ca", "4h", 0, 0.167, 0.5], ["V", "2d", 0, 0.5, 0.5], ["O", "4i", 0.2591, 0, 0.7425], ["O", "8j", 0.2426, 0.339, 0.7448]], "relaxed_in": "r²SCAN+U (U = 1 eV on V)", "starting_structure": "a calculated one from the Alexandria database"}, "ground_state": {"method": "r²SCAN+U", "program": "dft", "energy_above_hull_meV_per_atom": 28, "magnetic_order": "antiferromagnetic"}, "notes_on_the_results": {"notes": ["By Löwdin's projections, V's d orbitals hold 3.53 electrons, and dxy + dx²−y² − (dxz + dyz)/2 − dz² is 0.00, with z along the axis of Vzz. These counts move charge from anions to cations, so they compare only between sites with like neighbours, and to about 0.03 electron. A positive imbalance makes Vzz more positive, but uneven p orbitals, which aren't counted, often outweigh it.", "The remaining notes are on the crystal's structure and ground state.", "The lowest calculated mixture of competing phases rests on the fitted energy of V, with which that metal's compounds are usually off by 0.1 eV for each of its atoms, and seldom by over 0.3. Alloys and other metal-rich compounds of V are left out in r²SCAN+U, and one of them might lower the mixture."]}, "run_times": {"this_property": ["r²SCAN+U single point with electric field gradients (24 atoms, 147 k-points, spin-polarised): 35 s on 16 vCPUs (AMD EPYC).", "r²SCAN+U single point (24 atoms, 147 k-points, spin-polarised): 48 s on 16 vCPUs (AMD EPYC).", "Together these used 22 vCPU-minutes."]}}